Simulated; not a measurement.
{"series": "added F (1/8 for each (1×1) cell), on bare bcc (100) faces of the class: metal", "what_changes": "the material, and with it the slab's cell and thickness", "about": "These values are gathered from the members' own records, and the series may have further members that aren't given here. A pair of members is compared in the methods that have both. The methods disagree on it if two put it in opposite orders, each by more than any stated margin, and it's otherwise too close to tell if one is within that margin. Signs are counted likewise. A percentage is null where the mean size is within the margin. Agreement between methods doesn't show that they're right.", "quantities": [{"quantity": "the mean energy of 1/2 F₂(g) → F(surface), in eV", "methods_and_checks": ["r²SCAN+rVV10, on the lowest structures that a search on learned potentials and DFT's relaxations found. A mean or a change counts from the starting surface. RPBE and rev-vdW-DF2 are single points on the r²SCAN+rVV10 structures and lattice, and of those only rev-vdW-DF2 has dispersion. The cell keeps the untreated lattice, so a modified layer can be strained. Energies have no zero-point, thermal or spin–orbit terms, and none is a barrier. Against measurements, r²SCAN+rVV10 overbound atoms on metals by a mean 12% of their bonds (28% for halogens), where RPBE erred by 5%, and its shifts of levels were off by 38%. Both missed our marks."], "members": [{"member": "bare Mo(100), at 1.3 per nm²", "note": "The added atoms lie on the surface, and break none of its back bonds. These changes count from a shifted, turned or mirrored copy of the starting surface, which is nearer to this structure. Its own record lists a doubt.", "r²SCAN+rVV10": -4.61, "RPBE": -4.08, "rev-vdW-DF2": -4.33}, {"member": "bare Nb(100), at 1.2 per nm²", "note": "The added atoms lie on the surface, and break none of its back bonds. Its own record lists a doubt.", "r²SCAN+rVV10": -5.21, "RPBE": -4.67, "rev-vdW-DF2": -4.92}, {"member": "bare W(100), at 1.3 per nm²", "note": "The added atoms lie on the surface, and break none of its back bonds. Its own record lists a doubt.", "r²SCAN+rVV10": -4.71, "RPBE": -4.28, "rev-vdW-DF2": -4.44}], "agreement": {"margin": 0.03, "all methods": {"on_each_member's_sign": {"agree": 3, "disagree": 0}, "on_each_pair's_order": {"agree": 3, "disagree": 0}}, "RPBE against r²SCAN+rVV10": {"on_each_member's_sign": {"agree": 3, "disagree": 0}, "on_each_pair's_order": {"agree": 3, "disagree": 0}, "mean_difference": 0.5, "mean_absolute_difference_as_percent_of_the_mean_size": 10.3, "mean_absolute_difference_in_changes_between_members_as_percent_of_their_mean_size": 18.3}, "rev-vdW-DF2 against r²SCAN+rVV10": {"on_each_member's_sign": {"agree": 3, "disagree": 0}, "on_each_pair's_order": {"agree": 3, "disagree": 0}, "mean_difference": 0.28, "mean_absolute_difference_as_percent_of_the_mean_size": 5.8, "mean_absolute_difference_in_changes_between_members_as_percent_of_their_mean_size": 3.3}}}, {"quantity": "the change of the work function, in eV", "methods_and_checks": ["r²SCAN+rVV10, on the lowest structures that a search on learned potentials and DFT's relaxations found. A mean or a change counts from the starting surface. RPBE and rev-vdW-DF2 are single points on the r²SCAN+rVV10 structures and lattice, and of those only rev-vdW-DF2 has dispersion. The cell keeps the untreated lattice, so a modified layer can be strained. Energies have no zero-point, thermal or spin–orbit terms, and none is a barrier. Against measurements, r²SCAN+rVV10 overbound atoms on metals by a mean 12% of their bonds (28% for halogens), where RPBE erred by 5%, and its shifts of levels were off by 38%. Both missed our marks."], "members": [{"member": "bare Mo(100), at 1.3 per nm²", "note": "Its own record lists a doubt.", "r²SCAN+rVV10": 0.16, "RPBE": 0.18, "rev-vdW-DF2": 0.17}, {"member": "bare Nb(100), at 1.2 per nm²", "note": "Its own record lists a doubt.", "r²SCAN+rVV10": 0.03, "RPBE": 0.06, "rev-vdW-DF2": 0.07}, {"member": "bare W(100), at 1.3 per nm²", "note": "Its own record lists a doubt.", "r²SCAN+rVV10": 0.17, "RPBE": 0.2, "rev-vdW-DF2": 0.21}], "agreement": {"margin": 0.03, "all methods": {"on_each_member's_sign": {"agree": 2, "disagree": 0, "too_close_to_tell": 1}, "on_each_pair's_order": {"agree": 2, "disagree": 0, "too_close_to_tell": 1}}, "RPBE against r²SCAN+rVV10": {"on_each_member's_sign": {"agree": 2, "disagree": 0, "too_close_to_tell": 1}, "on_each_pair's_order": {"agree": 2, "disagree": 0, "too_close_to_tell": 1}, "mean_difference": 0.0267, "mean_absolute_difference_as_percent_of_the_mean_size": 22.2, "mean_absolute_difference_in_changes_between_members_as_percent_of_their_mean_size": 7.1}, "rev-vdW-DF2 against r²SCAN+rVV10": {"on_each_member's_sign": {"agree": 2, "disagree": 0, "too_close_to_tell": 1}, "on_each_pair's_order": {"agree": 2, "disagree": 0, "too_close_to_tell": 1}, "mean_difference": 0.03, "mean_absolute_difference_as_percent_of_the_mean_size": 25.0, "mean_absolute_difference_in_changes_between_members_as_percent_of_their_mean_size": 21.4}}}]}